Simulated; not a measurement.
{"formula": "Li4(O2)3", "space_group": "Cc", "property": "plasma frequency and Fermi velocity", "method": {"name": "r²SCAN", "program": "The DFT code and BoltzTraP2 26.3.1", "known_error": "In our tests on 28 metals, its plasma frequencies missed the measured ones by 13% in the median and were mostly too high, most of all in the magnets Fe and FeSn, at 1.7 and 2.6 times the measured."}, "notes": ["BoltzTraP2 interpolated the bands from 865 irreducible k-points. The sums over the Fermi surface are at 300 K, without spin–orbit coupling. The plasma frequency is Drude's, unscreened. All electrons are taken to have one mean free path λ, which isn't calculated. Correlations that make electrons heavier are left out.", "These are the figures of the magnetic order that is given, and can change much with that order.", "The remaining notes are on the crystal's structure and ground state.", "r²SCAN can give a metal moments that are too large, or that the real one lacks, and can choose the wrong order."], "caution": "The crystal's structure or ground state is in some doubt; see the notes after the results.", "structure": {"cell": {"a": 8.339, "b": 10.531, "c": 5.375, "beta": 128.39}, "sites": [["Li", "4a", 0, 0.0279, 0], ["Li", "4a", 0.0409, 0.2617, 0.1737], ["Li", "4a", 0.0847, 0.4704, 0.6419], ["Li", "4a", 0.2998, 0.2453, 0.9212], ["O", "4a", 0.0451, 0.3203, 0.8355], ["O", "4a", 0.0468, 0.1847, 0.8305], ["O", "4a", 0.1916, 0.0753, 0.4739], ["O", "4a", 0.2925, 0.3232, 0.5781], ["O", "4a", 0.2926, 0.4576, 0.5721], ["O", "4a", 0.3916, 0.0773, 0.6802]], "relaxed_in": "r²SCAN", "starting_structure": "a guess, made by putting other elements into another crystal's structure, and relaxing or resizing it with learned potentials"}, "values": {"plasma_frequency_eV": 1.35, "rms_fermi_velocity_1e5_m_per_s": 1.48, "resistivity_times_mean_free_path_1e-16_ohm_m2": 43.5, "lowest_plasma_frequency_eV": 0.55, "highest_plasma_frequency_eV": 1.88, "resistivity_times_mean_free_path_along_best_axis_1e-16_ohm_m2": 24.6, "resistivity_times_mean_free_path_along_worst_axis_1e-16_ohm_m2": 220, "spin_polarisation_of_current_percent": -100}, "ground_state": {"method": "r²SCAN", "program": "dft", "energy_above_hull_meV_per_atom": 90, "magnetic_order": "ferromagnetic"}, "notes_on_the_results": {"notes": ["The plasma frequency is 1.88 eV at 2° from c, 1.26 at 2° from the normal to the bc plane and 0.55 along b, with a root mean square of 1.35.", "The resistivity times λ is 24.6 × 10⁻¹⁶ Ω m² at 2° from c, 42.0 at 2° from the normal to the bc plane and 220 along b, with a harmonic mean of 43.5.", "The mean plasma frequency is 0.00 eV for the majority spin and 1.35 eV for the minority spin, which add in squares. In these sums the two spins have 0.00 and 0.29 states per eV and atom. With one relaxation time, the current's spin polarisation is 100%, in favour of the minority spin.", "The remaining notes are on the crystal's structure and ground state.", "The crystal's relaxation began in space group I-43d with 20 atoms in the primitive cell, and didn't keep that symmetry.", "The crystal's O₂ or O₃ groups have unpaired electrons, which r²SCAN spreads into a band. The superoxides of K, Rb and Cs are really insulators (Kováčik et al., 2012, arXiv:1206.1423), and this crystal may well be one too."]}, "run_times": {"this_property": ["r²SCAN single point with band energies, 5 runs (20 atoms, 504 k-points, spin-polarised): from 46 s (bands at 329 k-points) to 59 s (bands at 320 k-points) on 16 vCPUs (AMD EPYC), summing to 4.3 min.", "BoltzTraP2, band interpolation and Boltzmann transport, 3 runs (20 atoms): from 4 s (9 bands, 128 irreducible k-points) to 5 s (10 bands, 865 irreducible k-points) on 4 vCPUs (AMD EPYC), summing to 13 s.", "Together these used 70 vCPU-minutes."]}}